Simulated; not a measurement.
{"formula": "PuAu2Si2", "space_group": "I4/mmm", "property": "plasma frequency and Fermi velocity", "method": {"name": "r²SCAN", "program": "The DFT code and BoltzTraP2 26.3.1", "known_error": "In our tests on 28 metals, its plasma frequencies missed the measured ones by 13% in the median and were mostly too high, most of all in the magnets Fe and FeSn, at 1.7 and 2.6 times the measured."}, "notes": ["BoltzTraP2 interpolated the bands from 1184 irreducible k-points. The sums over the Fermi surface are at 300 K, without spin–orbit coupling. The plasma frequency is Drude's, unscreened. All electrons are taken to have one mean free path λ, which isn't calculated. Correlations that make electrons heavier are left out.", "In reality an actinide's 5f bands are much changed by spin–orbit coupling and by correlation, which are left out, so these figures are only a rough guide wherever those bands reach the Fermi level.", "These are the figures of the magnetic order that is given, and can change much with that order.", "The remaining notes are on the crystal's structure and ground state.", "A partly filled 5f shell has several states in r²SCAN, and a calculation can end in one that is up to 0.1 eV per atom above the lowest, with another gap and another ranking of the magnetic orders. In our tests, r²SCAN's volumes for metals with moments on plutonium ran from 6% too small to 10% too large.", "The ground state's moments on plutonium are the spins alone, without the orbital moments that spin–orbit coupling brings. The real moments on plutonium, and their order, may be quite different, and in many such metals they vanish.", "DFT can miss strong correlation in the 5f bands of plutonium, so the real states at the Fermi level may be quite different.", "r²SCAN can give a metal moments that are too large, or that the real one lacks, and can choose the wrong order."], "caution": "The crystal's structure or ground state is in some doubt; see the notes after the results.", "values": {"plasma_frequency_eV": 3.49, "rms_fermi_velocity_1e5_m_per_s": 3.68, "resistivity_times_mean_free_path_1e-16_ohm_m2": 17.6, "lowest_plasma_frequency_eV": 2.65, "highest_plasma_frequency_eV": 3.84, "resistivity_times_mean_free_path_along_best_axis_1e-16_ohm_m2": 15.6, "resistivity_times_mean_free_path_along_worst_axis_1e-16_ohm_m2": 23.8}, "structure": {"cell": {"a": 4.279, "c": 10.219}, "sites": [["Pu", "2a", 0, 0, 0], ["Au", "4d", 0, 0.5, 0.25], ["Si", "4e", 0, 0, 0.3869]], "relaxed_in": "r²SCAN", "starting_structure": "a calculated one from the Materials Project"}, "ground_state": {"method": "r²SCAN", "program": "dft", "energy_above_hull_meV_per_atom": 0, "magnetic_order": "antiferromagnetic", "kind_of_order_is_decided_in_this_method": false}, "notes_on_the_results": {"notes": ["The plasma frequency is 3.84 eV in the ab plane and 2.65 along c, with a root mean square of 3.49. On their own k-mesh, these sums have 0.65 states per eV and atom at the Fermi level.", "The resistivity times λ is 15.6 × 10⁻¹⁶ Ω m² in the ab plane and 23.8 along c, with a harmonic mean of 17.6.", "The remaining notes are on the crystal's structure and ground state.", "The magnetic order is undecided, since the states that were compared may fill their orbitals differently."]}, "run_times": {"this_property": ["r²SCAN single point with band energies, 8 runs (10 atoms, 480 k-points, spin-polarised): from 53 s (bands at 80 k-points) to 2.0 min (bands at 492 k-points) on 16 vCPUs, summing to 11 min.", "BoltzTraP2, band interpolation and Boltzmann transport, 4 runs (10 atoms, 14 bands): from 5 s (80 irreducible k-points) to 14 s (1,184 irreducible k-points) on 4 vCPUs (AMD EPYC), summing to 34 s.", "Together these used 2.9 vCPU-hours."]}}